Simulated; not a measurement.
{"material": "amorphous Nb₀.₉Sc₀.₁O₂.₄ on 4H-SiC", "family": "amorphous insulators on GaN and silicon carbide", "design": {"channel": "4H-SiC", "host": "Nb", "guest": "Sc", "share": 0.1, "nitrogen": 0}, "what": "one cell of amorphous Nb₀.₉Sc₀.₁O₂.₄", "formula": "Nb27Sc3O72", "method": "Quenched from the melt with the learned potential PET-MAD, which also gave the vibrations, and relaxed with its cell in r²SCAN (our DFT code). The gap with vibrations is from one snapshot, so its difference from the gap at rest is noisy. A gap is at Γ. It passes over one filled level for every 20 anions, and up to as many empty ones that are spread over fewer than ten atoms. Our DFT code is version 0.2.0, and VASP is version 6.6.1, in our patched build r10. PET-MAD gives forces in two ways, as the gradient of its energy and by a quicker direct prediction, which needn't agree with it. This cell was quenched with the gradient, and the glasses in the method's own check against measurements with the direct forces. The optical permittivity is from r²SCAN in VASP.", "check_against_measurements": {"summary": "Barriers for holes were compared with 18 photoemission values from three groups, mostly of simple oxides on GaN. A change of insulator within one group's values was 0.63 eV off, against 1.03 eV for predicting no change, but among the metal oxides alone it was hardly better than predicting no change. Barriers for electrons failed the same check (1.6 eV off, no better than no change), and oxynitrides, the interface's own dipole and the other properties are unchecked.", "properties": {"barrier for holes": {"bar": "missed, with an error in a change of 0.63 eV, where 0.5 was allowed and predicting no change gives 1.03", "least_change_taken_as_resolved": "0.65 eV"}}, "failed": {"barrier for electrons": "an error in a change of 1.63 eV, against a bar of 0.50 and 1.60 for predicting no change"}}, "known_limit": "Against 12 measured cases on GaN and SiC, ten of this method's conduction edges were within about 0.8 eV, as often high as low. MgO's was about 3 eV too low, and that of an oxide of Al and Ti 1.5 eV too high. So a change in the barrier for electrons between insulators was no better than predicting none.", "caveats": ["By our own rule, a cell is partly crystallised if its cations' strongest Bragg peak is over half a perfect crystal's. Glassy ones have 0.15 to 0.4 of it, and some lie between.", "The hybrid's gaps of these glasses can miss those of real films by about 2 eV either way. Silica's is 9.9 eV against a measured 8.9 (Afanas'ev and Stesmans, 2000), and MgO's barriers on GaN are 2.3 eV for holes and 0.1 for electrons, against a measured 1.2 and 2.8 (Supardan and colleagues, 2019)."], "quench_ps": 13.8, "partly_crystallised": false, "density_g_cm3": 3.883, "optical_permittivity_zz": 4.188, "gap_ev": {"r2scan": 3.617, "hse06": 4.651, "dielectric_dependent_pbe0": 5.312, "dielectric_dependent_pbe0_with_vibrations": 4.965}, "cations": {"Nb": {"anions_around": 5.481, "median_bond_angstrom": 1.97}, "Sc": {"anions_around": 5.667, "median_bond_angstrom": 2.118}}, "largest_force_left_ev_angstrom": 0.019, "structure_from_learned_potential": {"lattice_angstrom": [[11.981, 0.0, 0.0], [0.0, 11.981, 0.0], [0.0, 0.0, 11.981]], "sites_fractional": [["O", 0.7576, 0.318, 0.1199], ["Nb", 0.1885, 0.9809, 0.2301], ["Nb", 0.1376, 0.2818, 0.1381], ["O", 0.975, 0.9301, 0.7568], ["Nb", 0.6543, 0.1911, 0.779], ["O", 0.1127, 0.2995, 0.9866], ["O", 0.3796, 0.0573, 0.6689], ["Nb", 0.78, 0.6158, 0.2534], ["O", 0.5511, 0.6115, 0.9197], ["O", 0.6953, 0.2069, 0.9239], ["Nb", 0.914, 0.8617, 0.1785], ["O", 0.609, 0.9064, 0.3408], ["O", 0.1528, 0.6737, 0.7212], ["O", 0.7301, 0.5573, 0.1172], ["O", 0.5642, 0.7299, 0.5118], ["Nb", 0.5126, 0.7069, 0.8118], ["O", 0.4161, 0.7698, 0.2978], ["O", 0.9939, 0.5437, 0.5407], ["Nb", 0.845, 0.2174, 0.5439], ["O", 0.9182, 0.6723, 0.7334], ["O", 0.8933, 0.2403, 0.3865], ["Nb", 0.8708, 0.3177, 0.2545], ["O", 0.1334, 0.0528, 0.8431], ["O", 0.903, 0.3065, 0.9358], ["O", 0.5143, 0.5651, 0.708], ["O", 0.3388, 0.4969, 0.9351], ["O", 0.1597, 0.438, 0.8035], ["O", 0.0719, 0.8052, 0.8928], ["O", 0.152, 0.6256, 0.9689], ["O", 0.5819, 0.1175, 0.2716], ["Nb", 0.2822, 0.6765, 0.2884], ["O", 0.9481, 0.1127, 0.5753], ["Sc", 0.3887, 0.4559, 0.0894], ["O", 0.8556, 0.473, 0.2808], ["O", 0.7238, 0.0827, 0.0901], ["O", 0.3187, 0.7939, 0.0172], ["O", 0.1561, 0.1311, 0.1805], ["Sc", 0.5762, 0.4575, 0.8273], ["O", 0.9214, 0.198, 0.1475], ["Nb", 0.5015, 0.8296, 0.4128], ["O", 0.5024, 0.851, 0.8919], ["O", 0.1309, 0.9332, 0.0438], ["O", 0.3848, 0.565, 0.3682], ["O", 0.3854, 0.0235, 0.9144], ["O", 0.4366, 0.1645, 0.4615], ["Sc", 0.0837, 0.0718, 0.6758], ["Nb", 0.0238, 0.7764, 0.7219], ["O", 0.7986, 0.7507, 0.175], ["O", 0.8024, 0.9557, 0.2491], ["Nb", 0.8363, 0.1867, 0.0142], ["Nb", 0.3308, 0.0686, 0.5083], ["O", 0.4221, 0.8405, 0.6976], ["Nb", 0.6587, 0.4282, 0.0611], ["O", 0.588, 0.5048, 0.4976], ["O", 0.5594, 0.3048, 0.7513], ["Nb", 0.2781, 0.7697, 0.6562], ["O", 0.644, 0.6161, 0.3216], ["O", 0.1972, 0.1214, 0.5652], ["Nb", 0.4522, 0.9771, 0.7784], ["O", 0.018, 0.7803, 0.5566], ["O", 0.6388, 0.7329, 0.7249], ["O", 0.9018, 0.6885, 0.3506], ["O", 0.9435, 0.4564, 0.7789], ["O", 0.8668, 0.37, 0.5771], ["Nb", 0.0145, 0.6638, 0.4522], ["Nb", 0.6357, 0.6139, 0.6047], ["O", 0.7129, 0.4465, 0.9231], ["O", 0.0274, 0.7395, 0.1311], ["Nb", 0.4127, 0.9152, 0.0323], ["O", 0.7024, 0.3087, 0.3215], ["Nb", 0.6585, 0.9975, 0.1991], ["Nb", 0.1489, 0.7706, 0.0444], ["O", 0.9106, 0.9127, 0.0404], ["Nb", 0.0319, 0.3401, 0.8443], ["Nb", 0.8656, 0.5115, 0.6547], ["Nb", 0.0305, 0.969, 0.9116], ["O", 0.4903, 0.3474, 0.3742], ["O", 0.9177, 0.086, 0.9288], ["O", 0.4142, 0.9299, 0.4905], ["O", 0.2482, 0.0124, 0.3669], ["Nb", 0.2331, 0.5657, 0.8528], ["O", 0.5542, 0.9162, 0.1098], ["O", 0.345, 0.6706, 0.7873], ["Nb", 0.5921, 0.2252, 0.3849], ["O", 0.0446, 0.2301, 0.7459], ["O", 0.034, 0.3568, 0.2274], ["O", 0.0395, 0.9333, 0.2582], ["O", 0.333, 0.9858, 0.1441], ["Nb", 0.5204, 0.4998, 0.3523], ["O", 0.1443, 0.6421, 0.3648], ["O", 0.5184, 0.3903, 0.9936], ["O", 0.2958, 0.7285, 0.5161], ["O", 0.2745, 0.3481, 0.1508], ["O", 0.5923, 0.0429, 0.7642], ["O", 0.181, 0.8894, 0.6667], ["O", 0.2942, 0.5933, 0.1651], ["O", 0.7175, 0.4967, 0.7075], ["O", 0.5291, 0.4742, 0.1895], ["O", 0.6909, 0.1767, 0.5001], ["O", 0.2164, 0.8076, 0.2111], ["O", 0.783, 0.2033, 0.6992], ["O", 0.7871, 0.6241, 0.5593]]}, "structure_after_r2scan": {"lattice_angstrom": [[11.446, -0.225, 0.125], [-0.225, 12.088, -0.162], [0.125, -0.162, 11.737]], "sites_fractional": [["O", 0.7622, 0.3058, 0.1513], ["Nb", 0.1908, 0.9741, 0.2285], ["Nb", 0.1428, 0.2702, 0.1357], ["O", 0.9747, 0.9196, 0.7634], ["Nb", 0.6486, 0.2602, 0.8075], ["O", 0.1148, 0.3119, 0.9867], ["O", 0.3764, 0.0529, 0.6837], ["Nb", 0.7812, 0.6039, 0.2147], ["O", 0.5716, 0.6319, 0.9203], ["O", 0.6725, 0.2253, 0.973], ["Nb", 0.9005, 0.8457, 0.1964], ["O", 0.5621, 0.9383, 0.3679], ["O", 0.1782, 0.6702, 0.7063], ["O", 0.7469, 0.5129, 0.0826], ["O", 0.6037, 0.7489, 0.4973], ["Nb", 0.5444, 0.7284, 0.812], ["O", 0.4193, 0.7554, 0.3011], ["O", 0.0159, 0.5442, 0.5275], ["Nb", 0.8296, 0.2234, 0.5481], ["O", 0.9386, 0.6637, 0.7235], ["O", 0.8633, 0.2395, 0.379], ["Nb", 0.8916, 0.3271, 0.2558], ["O", 0.1231, 0.0574, 0.8634], ["O", 0.8905, 0.3029, 0.937], ["O", 0.5285, 0.5867, 0.703], ["O", 0.3604, 0.5165, 0.9179], ["O", 0.1707, 0.4359, 0.7899], ["O", 0.0837, 0.8005, 0.8894], ["O", 0.1435, 0.6161, 0.946], ["O", 0.5796, 0.138, 0.277], ["Nb", 0.2764, 0.6647, 0.2771], ["O", 0.915, 0.1079, 0.5832], ["Sc", 0.3866, 0.4671, 0.0954], ["O", 0.871, 0.4791, 0.2781], ["O", 0.7384, 0.0761, 0.1193], ["O", 0.3382, 0.7894, 0.0107], ["O", 0.163, 0.1206, 0.1746], ["Sc", 0.5245, 0.4753, 0.8385], ["O", 0.9517, 0.2108, 0.1351], ["Nb", 0.4841, 0.8199, 0.4316], ["O", 0.5397, 0.8742, 0.8954], ["O", 0.1435, 0.9176, 0.0497], ["O", 0.3803, 0.5383, 0.2841], ["O", 0.3895, 0.0217, 0.9241], ["O", 0.4193, 0.1505, 0.4773], ["Sc", 0.0456, 0.0741, 0.6971], ["Nb", 0.0455, 0.7781, 0.72], ["O", 0.7819, 0.7374, 0.1385], ["O", 0.7835, 0.9292, 0.2784], ["Nb", 0.8344, 0.1756, 0.024], ["Nb", 0.3079, 0.0513, 0.5281], ["O", 0.4658, 0.8537, 0.6968], ["Nb", 0.6536, 0.3835, 0.05], ["O", 0.558, 0.5349, 0.4866], ["O", 0.5261, 0.3252, 0.747], ["Nb", 0.3163, 0.7746, 0.6497], ["O", 0.6457, 0.5967, 0.2912], ["O", 0.1713, 0.1043, 0.5837], ["Nb", 0.4748, 0.9968, 0.7878], ["O", 0.0145, 0.7849, 0.5473], ["O", 0.6778, 0.739, 0.714], ["O", 0.896, 0.7053, 0.3162], ["O", 0.9416, 0.4578, 0.7814], ["O", 0.9, 0.3643, 0.5684], ["Nb", 0.9862, 0.6698, 0.4474], ["Nb", 0.6559, 0.6254, 0.592], ["O", 0.6823, 0.4115, 0.8849], ["O", 0.0179, 0.7281, 0.12], ["Nb", 0.4264, 0.9134, 0.0358], ["O", 0.6488, 0.3589, 0.3624], ["Nb", 0.6499, 0.9976, 0.2274], ["Nb", 0.1569, 0.7501, 0.0507], ["O", 0.917, 0.9177, 0.0634], ["Nb", 0.0277, 0.345, 0.8492], ["Nb", 0.8915, 0.5105, 0.6423], ["Nb", 0.0299, 0.9546, 0.9284], ["O", 0.4353, 0.3409, 0.3892], ["O", 0.9011, 0.0735, 0.9278], ["O", 0.367, 0.9011, 0.5176], ["O", 0.2409, 0.0075, 0.3732], ["Nb", 0.2392, 0.5701, 0.8322], ["O", 0.5678, 0.9063, 0.1264], ["O", 0.3674, 0.6952, 0.79], ["Nb", 0.5569, 0.2308, 0.4028], ["O", 0.0328, 0.2322, 0.7501], ["O", 0.0613, 0.3534, 0.2476], ["O", 0.0356, 0.9174, 0.2667], ["O", 0.3503, 0.9837, 0.1564], ["Nb", 0.5229, 0.4683, 0.3461], ["O", 0.1384, 0.6552, 0.3671], ["O", 0.4964, 0.3819, 0.9873], ["O", 0.3556, 0.6979, 0.5207], ["O", 0.2862, 0.3408, 0.1445], ["O", 0.5973, 0.0992, 0.7883], ["O", 0.1914, 0.8729, 0.6648], ["O", 0.2489, 0.6127, 0.1302], ["O", 0.7292, 0.4976, 0.6632], ["O", 0.5453, 0.4315, 0.1764], ["O", 0.6661, 0.1887, 0.5108], ["O", 0.2209, 0.8049, 0.2101], ["O", 0.7704, 0.2481, 0.7072], ["O", 0.8193, 0.6299, 0.5278]]}, "run_times": ["r²SCAN and HSE06 on the channel's crystal in our DFT code (8 atoms): 8 s on 16 vCPUs (Intel Xeon).", "melt and quench of the insulator on the channel with PET-MAD, 10 runs (275 atoms): 909 to 4,362 s each on 16 vCPUs (AMD EPYC, Intel Xeon).", "r²SCAN relaxation of the stack in our DFT code, 10 runs (371 atoms): 316 to 991 s each on 16 vCPUs (Intel Xeon).", "melt, quench and vibrations of the glass with PET-MAD, on its energy's gradient, 6 runs (102 atoms): 2,711 to 4,503 s each on 4 vCPUs (AMD EPYC).", "r²SCAN relaxation of the glass in our DFT code, 6 runs (102 atoms): 198 to 515 s each on 16 vCPUs (AMD EPYC, Intel Xeon).", "levels of the glass in our DFT code, once with HSE06 and twice with dielectric-dependent PBE0, 6 runs (102 atoms): 291 to 435 s each on 16 vCPUs (AMD EPYC, Intel Xeon)."]}